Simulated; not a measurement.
{"formula": "C6H8AgBF4N4", "space_group": "P-1", "property": "orbital make-up of the electronic states", "method": {"name": "r²SCAN+rVV10, with Löwdin's projections of the states", "program": "our DFT code", "known_error": "In our tests on 61 crystals, our DFT code and VASP agreed within 0.05 eV on a centre and 1 point on a share nine times in ten, but another choice of orbitals often changes a share by 10 to 60% of itself, and typically moves a centre by 0.1 eV, or by 0.3 for an early metal's d and 0.7 for a metal's p."}, "notes": ["Our DFT code projects the states on free atoms' orbitals, made orthogonal by Löwdin's method, and our own script averages over energy, so counts and shares are approximate.", "A shell's centre is the mean energy of the middle 80% of its filled states, over all its element's atoms, and its marks are the means around their 10% and 90% points. Its count includes its share of the bonds, so a formally empty shell has one too.", "Energies are from the valence-band top, and states are counted down to −12 eV. A shell may have gaps between its marks, so its centre is a mean and needn't be a level. Weight in a distant band can pull a mark far out, and the centre too.", "The shares of the highest filled and the lowest empty state are means over any states that are degenerate with them. Those within 0.3 eV can differ, since a flatter band nearby can outweigh that state.", "The rest of the states lies in shells that aren't named, such as most elements' outer s, or in no orbital, as between the atoms. Most metals' empty p shells aren't projected on, so their neighbours' counts and shares take in part of that weight.", "The remaining notes are on the crystal's structure and ground state.", "r²SCAN+rVV10 puts Cu's and Ag's filled d levels too high, so such a compound's gap is typically 0.6 to 1.1 eV too narrow, and can close."], "caution": "Some of these results are doubtful; see the notes after them.", "values": {"filled_shells": {"Ag 4d": {"electrons_per_atom": 9.8, "centre_eV": -2.17, "lower_mark_eV": -3.7, "upper_mark_eV": -0.8}, "B 2p": {"electrons_per_atom": 0.8, "centre_eV": -7.42, "lower_mark_eV": -7.6, "upper_mark_eV": -6.4}, "C 2p": {"electrons_per_atom": 2.9, "centre_eV": -5.22, "lower_mark_eV": -10.1, "upper_mark_eV": -1.4}, "N 2p": {"electrons_per_atom": 3.4, "centre_eV": -5.89, "lower_mark_eV": -10.7, "upper_mark_eV": -1.5}, "H 1s": {"electrons_per_atom": 0.6, "centre_eV": -7.48, "lower_mark_eV": -10.8, "upper_mark_eV": -5.0}, "F 2p": {"electrons_per_atom": 5.6, "centre_eV": -5.18, "lower_mark_eV": -8.0, "upper_mark_eV": -3.6}}, "shares_within_0.3_eV_of_the_valence_band_top_percent": {"Ag 4d": 45, "C 2p": 24, "N 2p": 17, "the rest": 14}, "shares_within_0.3_eV_of_the_conduction_band_bottom_percent": {"N 2p": 46, "C 2p": 43, "H 1s": 1, "the rest": 10}, "shares_of_the_highest_filled_state_percent": {"Ag 4d": 42, "C 2p": 29, "N 2p": 16, "the rest": 12}, "shares_of_the_lowest_empty_state_percent": {"N 2p": 47, "C 2p": 40, "H 1s": 1, "the rest": 11}}, "structure": {"cell": {"a": 5.125, "b": 7.8, "c": 12.433, "alpha": 77.89, "beta": 88.11, "gamma": 89.76}, "sites": [["Ag", "1a", 0, 0, 0], ["Ag", "1g", 0, 0.5, 0.5], ["B", "2i", 0.0717, 0.1079, 0.6989], ["C", "2i", 0.3075, 0.3086, 0.0311], ["C", "2i", 0.3376, 0.3271, 0.9181], ["C", "2i", 0.3453, 0.3447, 0.3296], ["C", "2i", 0.4957, 0.531, 0.6378], ["C", "2i", 0.4614, 0.185, 0.3706], ["C", "2i", 0.4745, 0.7868, 0.9256], ["N", "2i", 0.2959, 0.6094, 0.5809], ["N", "2i", 0.3263, 0.782, 0.5766], ["N", "2i", 0.3212, 0.8241, 0.0067], ["N", "2i", 0.4385, 0.7532, 0.1008], ["H", "2i", 0.1489, 0.3562, 0.0756], ["H", "2i", 0.2191, 0.3889, 0.8509], ["H", "2i", 0.1705, 0.3668, 0.283], ["H", "2i", 0.1921, 0.8678, 0.5388], ["H", "2i", 0.4117, 0.0536, 0.3643], ["H", "2i", 0.3572, 0.7691, 0.1736], ["H", "2i", 0.4217, 0.8325, 0.8413], ["H", "2i", 0.5139, 0.3904, 0.6517], ["F", "2i", 0.0456, 0.1009, 0.587], ["F", "2i", 0.0209, 0.0471, 0.2342], ["F", "2i", 0.075, 0.7491, 0.2788], ["F", "2i", 0.3346, 0.133, 0.7177]], "relaxed_in": "r²SCAN+rVV10", "starting_structure": "a measured one from the Crystallography Open Database"}, "ground_state": {"method": "r²SCAN+rVV10", "program": "our DFT code", "energy_above_hull_meV_per_atom": 230, "magnetic_order": "none"}, "notes_on_the_results": {"notes": ["What a shell has below the lowest energy that is counted, as in the 2s bands of N, O and F, is left out, so its count can be short. That limit may run through a band here, so the marks and centres of C 2p, N 2p and H 1s may depend on it.", "The remaining notes are on the crystal's structure and ground state.", "Its volume ends 11% smaller than in the measured structure from which it began. The calculation leaves out thermal and zero-point expansion."]}, "run_times": {"this_property": ["Our DFT code, r²SCAN+rVV10 single point with density of states (48 atoms, 60 k-points, 440-point k-mesh for the density of states): 2.7 min on 16 vCPUs (Intel Xeon)."]}}